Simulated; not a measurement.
{"formula": "Pd7InBi2As2", "space_group": "C2/m", "property": "orbital make-up of the electronic states", "method": {"name": "r²SCAN, with Löwdin's projections of the states", "program": "our DFT code", "known_error": "In our tests on 61 crystals, our DFT code and VASP agreed within 0.05 eV on a centre and 1 point on a share nine times in ten, but another choice of orbitals often changes a share by 10 to 60% of itself, and typically moves a centre by 0.1 eV, or by 0.3 for an early metal's d and 0.7 for a metal's p."}, "notes": ["Our DFT code projects the states on free atoms' orbitals, made orthogonal by Löwdin's method, and our own script averages over energy, so counts and shares are approximate.", "A shell's centre is the mean energy of the middle 80% of its filled states, over all its element's atoms, and its marks are the means around their 10% and 90% points. Its count includes its share of the bonds, so a formally empty shell has one too.", "Energies are from the Fermi level, and states are counted down to −12 eV, or −17 for In 5s, In 5p, Bi 6s, Bi 6p, As 4s and As 4p. A shell may have gaps between its marks, so its centre is a mean and needn't be a level. Weight in a distant band can pull a mark far out, and the centre too.", "Densities of states are of both spins, and are converged to about 5%, except beside narrow peaks and in dips. Those at the Fermi level are averaged over about 0.1 eV, so beside a steep edge they take in its tail.", "The rest of the states lies in shells that aren't named, such as most elements' outer s, or in no orbital, as between the atoms. Most metals' empty p shells aren't projected on, so their neighbours' counts and shares take in part of that weight.", "These states are calculated without spin–orbit coupling, which would split Bi 6p and In 5p."], "structure": {"cell": {"a": 5.683, "b": 5.687, "c": 14.396, "beta": 96.59}, "sites": [["Pd", "2a", 0, 0, 0], ["Pd", "4i", 0.1284, 0, 0.4136], ["Pd", "8j", 0.2085, 0.25, 0.8584], ["In", "2b", 0, 0.5, 0], ["Bi", "4i", 0.3713, 0, 0.5964], ["As", "4i", 0.0706, 0, 0.2409]], "relaxed_in": "r²SCAN", "starting_structure": "a calculated one from the Alexandria database"}, "values": {"filled_shells": {"Pd 4d": {"electrons_per_atom": 9.3, "centre_eV": -3.14, "lower_mark_eV": -5.0, "upper_mark_eV": -1.5}, "In 5s": {"electrons_per_atom": 1.2, "centre_eV": -5.94, "lower_mark_eV": -7.8, "upper_mark_eV": -0.7}, "In 5p": {"electrons_per_atom": 2.0, "centre_eV": -3.68, "lower_mark_eV": -5.8, "upper_mark_eV": -0.9}, "Bi 6s": {"electrons_per_atom": 1.9, "centre_eV": -10.82, "lower_mark_eV": -12.2, "upper_mark_eV": -4.6}, "Bi 6p": {"electrons_per_atom": 3.0, "centre_eV": -3.01, "lower_mark_eV": -5.6, "upper_mark_eV": -0.4}, "As 4s": {"electrons_per_atom": 1.7, "centre_eV": -11.41, "lower_mark_eV": -12.3, "upper_mark_eV": -4.7}, "As 4p": {"electrons_per_atom": 3.4, "centre_eV": -3.76, "lower_mark_eV": -5.8, "upper_mark_eV": -0.7}}, "states_at_the_fermi_level_per_eV_per_atom": 0.42, "mean_states_per_eV_per_atom_in_ranges_from_the_fermi_level": {"−1.5 to 0 eV": 0.6, "−0.3 to 0 eV": 0.43, "0 to 0.3 eV": 0.36, "0 to 1.5 eV": 0.4}, "shares_at_the_fermi_level_percent": {"Pd 4d": 31, "Bi 6p": 28, "As 4p": 21, "In 5p": 5, "As 4s": 2, "In 5s": 2, "Bi 6s": 1, "the rest": 9}, "states_at_the_fermi_level_per_eV_per_atom_of_its_element": {"Pd 4d": 0.22, "In 5s": 0.091, "In 5p": 0.24, "Bi 6s": 0.031, "Bi 6p": 0.7, "As 4s": 0.053, "As 4p": 0.53}}, "ground_state": {"method": "r²SCAN", "program": "our DFT code", "energy_above_hull_meV_per_atom": 76, "magnetic_order": "none"}, "notes_on_the_results": {"notes": ["Within 1.5 eV of the Fermi level the density of states, per eV and atom and averaged over about 0.1 eV, is highest (0.89) at the lower end of that range. Within 1.5 eV of the Fermi level it is lowest (0.32) at +0.40 eV."]}, "run_times": {"this_property": ["Our DFT code, r²SCAN single point with density of states (12 atoms, 243 k-points, 1,280-point k-mesh for the density of states): 44 s on 16 vCPUs (AMD EPYC)."]}}